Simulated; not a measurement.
{"formula": "Tl6TeO6", "space_group": "R-3", "property": "refractive index and optical absorption", "method": {"name": "r²SCAN by independent particles, moved to HSE06's gap, without excitons, local fields, phonons or spin–orbit coupling", "program": "dft", "known_error": "In our tests on 54 crystals with direct gaps over 1.2 eV, it missed the refractive index measured below the gap by 3% on average, while Abbe numbers were about a quarter too high, and absorption near the edge was often only half the measured."}, "notes": ["If p, d or f levels of Tl and Te form a band edge, spin–orbit coupling mixes them, which can brighten a weak or forbidden transition, though not one that parity forbids.", "The onsets share the error of HSE06's gap. In our tests on 150 semiconductors to which it gave 1 to 4 eV, HSE06 missed the measured gap by 0.3 eV on average, and was up to about 1 eV too narrow in ionic ones.", "Coordinates of k are in the reciprocal axes of the conventional cell.", "The remaining notes are on the crystal's structure and ground state.", "The gap in r²SCAN is typically 20 to 30% too narrow, by our tests."], "caution": "Some of these results are doubtful; see the notes after them.", "structure": {"cell": {"a": 9.647, "c": 9.426}, "sites": [["Tl", "18f", 0.0507, 0.2364, 0.6707], ["Te", "3a", 0, 0, 0], ["O", "18f", 0.1657, 0.1654, 0.8809]], "relaxed_in": "r²SCAN", "starting_structure": "a calculated one from the Materials Project"}, "values": {"refractive_index_at_long_wavelengths": 2.57, "electronic_permittivity": 6.6, "refractive_index_at_589_nm": 2.84, "refractive_index_at_589_nm_by_polarisation": {"across c": 2.87, "along c": 2.79}, "birefringence_at_long_wavelengths": 0.045, "birefringence_at_589_nm": 0.08, "abbe_number": null, "onset_of_direct_absorption_at_1_per_μm_eV": 2.66, "onset_above_band_gap_eV": 0.14, "onset_of_direct_absorption_at_10_per_μm_eV": 2.97, "direct_absorption_at_589_nm_per_μm": 0, "efficiency_of_an_ideal_solar_cell_0.5_μm_thick_by_direct_absorption_percent": 9.4}, "ground_state": {"method": "r²SCAN", "program": "dft", "energy_above_hull_meV_per_atom": 0, "magnetic_order": "none"}, "notes_on_the_results": {"notes": ["Every transition is moved up by 0.40 eV, which makes the least direct gap 2.56 eV, as in HSE06. The band gap in HSE06 is 2.53 eV, and without phonons nothing is absorbed between the two.", "The transition across r²SCAN's least direct gap, at a point near k = (0.36, 0, 0.49), is weak: its Kane energy 2|p|²/m is 0.10 eV, as a mean over polarisations (0.05 across c and 0.18 along c). The first transition at that point whose mean Kane energy is 1 eV or more lies 0.45 eV higher.", "The polarisations' onsets lie close together: their spread, from where one reaches 1 per μm to where all do, is 0.05 eV.", "Up to 10 eV, the mean ε₂, smoothed, has a peak of 10 at 3.6 eV.", "The mean index rises by 0.3337 from 656 to 486 nm, for an Abbe number of 5.5, which doesn't count, since the crystal absorbs at or near those wavelengths.", "Sunlight (AM1.5G) offers 5.9 mA/cm² above the band gap of 2.53 eV, of which a film 500 nm thick on a mirror, with no reflection at its front, absorbs 4.6. With only the radiative loss of a perfect absorber with that gap, a film's efficiency would be 9.4%.", "Spin–orbit coupling, which is left out, narrows the least direct gap by 0.10 eV, and may move the onsets by as much.", "The remaining notes are on the crystal's structure and ground state.", "The crystal's relaxation moved far from the starting structure."]}, "run_times": {"this_property": ["HSE06 single point with band energies (13 atoms, 54 k-points, bands at 6 k-points): 35 s on 16 vCPUs (AMD EPYC).", "r²SCAN single point with independent-particle optics, 2 runs (13 atoms, 81 k-points): 12 s (1 k-point for the optics, 21 empty bands) and 7.9 min (50 empty bands) on 4 vCPUs (AMD EPYC).", "Together these used 42 vCPU-minutes."]}}